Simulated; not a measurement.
{"material": "amorphous SiO₂/largely crystalline HfO₂ with an oxide layer of 75% Ga and 25% Sn", "family": "dipole layers between amorphous silica and largely crystalline hafnia", "design": {"dopant": "Ga", "codopant": "Sn", "share": 25}, "added_cations_1e14_per_cm2": {"Ga": 5.44, "Sn": 1.81}, "method": "Learned potentials made this structure. NEP89 quenched the two films, and PET-MAD relaxed them, and then, with every mass set to 25 u, melted the middle of the stack at 5000 K, held it at 3200 K for 4.5 ps, cooled it to 1400 K in 9 ps and then to 100 K, and relaxed it. r²SCAN at 500 eV (PAW, Γ point, dipole correction) then relaxed it for up to 12 steps, towards 0.12 eV/Å. Atoms tagged 0 stayed where the potentials put them, and those tagged 2 moved as one body. The undoped stacks' and crystalline oxides' values were calculated beforehand in the DFT code, with the same PAW files. A threshold shift is the vacuum step of a blank, which is the same stack with a layer of HfO₂, less this stack's.", "check_against_measurements": "This method missed its check: for six elements, differences between mean shifts were 0.32 V off, where 0.25 was allowed and predicting no change gives 0.44. That supports a large change's direction, and not its size. The other quantities are unchecked. No measured shift was compared for Ga. No measured shift was compared for Sn.", "limits": "There is no silicon channel, gate metal or fixed charge, and the layer was put at the interface by hand. The potentials have no explicit long-range electrostatics. PET-MAD's energies favour large dipoles more than r²SCAN's do, so it probably exaggerates differences between layers. The slab's free faces can set its gap. The melt's height is fixed by an assumed volume for each oxide, which the added thickness mostly repeats.", "note": "This is one small glass. Its step scatters from glass to glass by 0.6 to 1.2 V, depending on the layer, so only the mean of many is a prediction. A state's shares are as the DFT code divides it among the atoms, and another division would give other shares.", "zero_of_the_shifts": "The blank only adds HfO₂ to HfO₂, which should shift nothing, yet its vacuum step lies 0.26 ± 0.05 V from that of the stack with no layer, for an unknown cause. So the zero of these shifts is unsure by about that much, and those from the blank were mostly more negative than the measured ones.", "threshold_shift_of_all_cells_V": {"mean": 0.078, "standard_error": 0.067, "cells": 119, "mean_from_the_stack_with_no_layer": 0.344}, "r2SCAN": {"vacuum_step_hafnia_less_silica_eV": -0.469, "slab_gap_eV": 2.806, "highest_filled_state_shares": {"O": 0.95, "Si": 0.0, "Hf": 0.02, "Ga": 0.0, "Sn": 0.02}, "lowest_empty_state_shares": {"O": 0.57, "Si": 0.03, "Hf": 0.02, "Ga": 0.05, "Sn": 0.33}, "threshold_shift_V": -0.959, "largest_force_left_eV_per_angstrom": 0.117, "dopants": {"Ga": {"effective_coordination_number": 3.98, "oxygen_bond_angstrom": 1.855, "share_of_its_oxygens_on_Si": 0.28, "share_of_its_oxygens_on_Hf": 0.5}, "Sn": {"effective_coordination_number": 4.36, "oxygen_bond_angstrom": 1.988, "share_of_its_oxygens_on_Si": 0.44, "share_of_its_oxygens_on_Hf": 0.44}}, "Si_O_Si_bridges": 44, "oxygens_on_one_Si": 8, "O_O_bonds": 0}, "structure_from_the_learned_potentials": {"cell_angstrom": [10.5, 10.5, 29.0], "elements": "O Si Si Si O O O Si O O O Si Si O Si O Si Si Si O Si O O Si O O O Si Si O O O O O Si O O Si O O Si O O O O Si O O Si O O O O Si O Si O O O Si Si O O Si O O O O O O O O O O O O O O O Hf O O O Hf O O O Hf O O Hf O Hf O O O O Hf O O O Hf O O Hf O O Hf Hf Hf O O O Hf O Hf O O O O O Hf Hf Hf Hf O O O Hf Hf O O Hf O O O Hf Hf Hf O Hf O O O Ga O Sn O O Ga O Ga Ga Ga O O O O Ga O O O O Sn O", "tags": "001111000001101110010001101001100011101001111100110101001111100011011110122121111112121212212111211222211221211221212212121221111222122211212221111111111111111111111", "positions_angstrom": [[3.377, 3.662, 6.007], [4.443, 4.417, 6.99], [7.269, 6.741, 9.101], [10.419, 9.701, 13.462], [7.885, 6.571, 12.989], [1.271, 6.085, 11.939], [4.053, 10.207, 8.455], [3.452, 9.07, 7.452], [10.32, 10.194, 5.82], [0.429, 7.787, 7.103], [9.6, 4.135, 7.318], [3.514, 10.423, 12.139], [5.003, 0.313, 9.581], [0.727, 4.237, 5.363], [4.636, 3.956, 12.937], [6.135, 7.55, 15.227], [0.261, 7.303, 11.344], [1.226, 7.245, 8.452], [0.24, 4.218, 8.437], [3.589, 6.355, 10.727], [5.361, 7.169, 6.935], [0.87, 9.965, 8.275], [9.397, 2.346, 5.329], [7.756, 9.685, 9.899], [0.742, 0.349, 12.69], [4.699, 8.564, 6.548], [8.759, 1.741, 11.579], [9.644, 3.925, 5.731], [10.428, 0.563, 8.95], [2.169, 4.968, 16.173], [9.102, 10.428, 9.517], [4.219, 6.012, 6.868], [7.773, 5.666, 7.962], [6.551, 6.678, 5.943], [1.198, 1.474, 11.669], [4.928, 3.851, 11.321], [10.024, 3.668, 9.806], [0.819, 9.331, 6.775], [10.244, 4.577, 17.803], [2.749, 7.837, 8.29], [1.814, 3.294, 6.209], [8.026, 8.146, 9.449], [0.526, 2.905, 12.063], [9.482, 6.448, 10.933], [4.269, 2.621, 13.679], [2.587, 5.283, 11.38], [6.019, 4.172, 6.598], [0.948, 5.666, 8.548], [7.976, 0.603, 12.504], [3.095, 4.82, 12.931], [9.992, 1.498, 7.697], [7.523, 9.904, 11.48], [1.41, 1.772, 5.799], [4.082, 3.36, 9.996], [2.364, 9.515, 6.324], [7.235, 5.285, 6.453], [2.637, 9.076, 11.889], [4.618, 1.864, 9.735], [0.831, 7.829, 9.933], [9.575, 3.145, 11.316], [8.207, 5.784, 11.649], [4.112, 3.984, 8.515], [5.928, 7.349, 8.463], [10.37, 1.303, 6.115], [7.048, 5.928, 10.49], [0.782, 1.229, 10.126], [1.483, 3.366, 7.807], [6.513, 10.436, 9.158], [4.722, 10.121, 11.039], [8.588, 4.244, 11.934], [2.575, 3.925, 10.493], [8.346, 4.826, 5.336], [8.535, 6.232, 16.679], [3.421, 5.355, 21.853], [10.42, 0.104, 21.85], [10.458, 9.464, 17.904], [6.92, 7.882, 21.663], [5.216, 3.986, 20.041], [0.709, 7.071, 17.711], [3.384, 8.128, 19.451], [5.16, 6.824, 20.098], [1.652, 1.503, 20.057], [8.925, 10.322, 13.567], [10.421, 3.881, 23.239], [1.659, 9.284, 19.899], [8.669, 2.587, 23.61], [8.712, 1.471, 20.038], [1.67, 1.218, 22.133], [6.756, 1.237, 13.321], [5.169, 7.84, 23.618], [3.421, 3.88, 23.236], [8.686, 9.268, 19.872], [5.172, 1.217, 22.133], [0.46, 6.752, 15.06], [1.654, 6.702, 19.999], [7.068, 1.245, 18.147], [3.419, 2.628, 21.649], [1.442, 8.257, 16.161], [5.172, 1.486, 19.873], [1.674, 5.027, 23.67], [3.42, 0.102, 21.847], [8.67, 6.473, 22.15], [1.67, 2.587, 23.604], [6.892, 4.322, 18.119], [1.89, 5.363, 18.11], [8.671, 10.284, 23.667], [10.421, 5.357, 21.857], [6.874, 8.198, 19.512], [10.419, 9.137, 23.245], [1.575, 0.218, 18.47], [3.524, 6.67, 18.111], [5.17, 2.586, 23.605], [10.413, 2.632, 21.652], [6.926, 2.8, 19.552], [5.171, 5.026, 23.668], [0.008, 8.005, 19.469], [10.411, 7.884, 21.664], [8.668, 7.841, 23.625], [6.464, 6.897, 18.04], [6.919, 2.63, 21.65], [3.295, 1.295, 18.09], [8.67, 1.22, 22.135], [8.784, 0.145, 18.433], [5.172, 6.469, 22.146], [6.922, 3.879, 23.238], [8.715, 6.74, 19.708], [2.695, 9.227, 17.568], [5.664, 4.883, 13.685], [5.173, 0.514, 17.756], [3.42, 9.135, 23.242], [6.922, 5.355, 21.855], [1.672, 10.282, 23.664], [10.395, 2.932, 19.532], [5.169, 10.282, 23.664], [1.668, 7.841, 23.617], [8.672, 5.028, 23.671], [5.171, 5.373, 18.592], [3.468, 2.778, 19.553], [6.92, 9.135, 23.244], [8.686, 3.958, 19.811], [1.67, 6.47, 22.147], [6.921, 0.102, 21.85], [3.418, 7.88, 21.662], [7.557, 9.156, 17.579], [7.325, 7.624, 16.58], [5.137, 9.275, 19.131], [5.294, 1.232, 14.659], [3.653, 4.142, 18.084], [10.388, 4.22, 14.622], [4.562, 8.652, 14.785], [5.177, 10.016, 15.901], [9.986, 5.352, 16.02], [3.921, 7.855, 11.625], [8.513, 5.305, 18.452], [0.505, 9.506, 14.934], [10.412, 1.49, 18.081], [4.112, 10.36, 13.642], [1.644, 3.949, 19.582], [6.251, 6.577, 13.685], [2.818, 1.336, 11.742], [3.008, 7.792, 15.068], [10.455, 8.379, 12.482], [5.043, 7.811, 13.002], [1.572, 5.223, 14.355], [5.321, 2.024, 16.413]]}, "structure_after_r2SCAN": {"cell_angstrom": [10.5, 10.5, 29.0], "elements": "O Si Si Si O O O Si O O O Si Si O Si O Si Si Si O Si O O Si O O O Si Si O O O O O Si O O Si O O Si O O O O Si O O Si O O O O Si O Si O O O Si Si O O Si O O O O O O O O O O O O O O O Hf O O O Hf O O O Hf O O Hf O Hf O O O O Hf O O O Hf O O Hf O O Hf Hf Hf O O O Hf O Hf O O O O O Hf Hf Hf Hf O O O Hf Hf O O Hf O O O Hf Hf Hf O Hf O O O Ga O Sn O O Ga O Ga Ga Ga O O O O Ga O O O O Sn O", "tags": "001111000001101110010001101001100011101001111100110101001111100011011110122121111112121212212111211222211221211221212212121221111222122211212221111111111111111111111", "positions_angstrom": [[3.377, 3.662, 6.007], [4.443, 4.417, 6.99], [7.268, 6.731, 9.101], [10.483, 9.651, 13.432], [8.004, 6.562, 12.951], [1.369, 6.068, 11.906], [4.053, 10.207, 8.455], [3.452, 9.07, 7.452], [10.32, 10.194, 5.82], [0.429, 7.787, 7.103], [9.6, 4.135, 7.318], [3.56, 10.404, 12.127], [5.033, 0.295, 9.564], [0.727, 4.237, 5.363], [4.748, 3.918, 12.892], [6.254, 7.424, 15.218], [0.315, 7.253, 11.329], [1.226, 7.245, 8.452], [0.24, 4.218, 8.437], [3.686, 6.354, 10.702], [5.361, 7.169, 6.935], [0.87, 9.965, 8.275], [9.397, 2.346, 5.329], [7.775, 9.658, 9.886], [0.792, 0.303, 12.65], [4.699, 8.564, 6.548], [8.821, 1.694, 11.554], [9.644, 3.925, 5.731], [10.428, 0.563, 8.95], [2.47, 4.884, 16.071], [9.113, 10.409, 9.502], [4.219, 6.012, 6.868], [7.773, 5.666, 7.962], [6.551, 6.678, 5.943], [1.236, 1.447, 11.648], [5.009, 3.798, 11.276], [10.042, 3.647, 9.797], [0.819, 9.331, 6.775], [10.507, 4.464, 17.671], [2.749, 7.837, 8.29], [1.814, 3.294, 6.209], [8.049, 8.122, 9.435], [0.569, 2.877, 12.041], [9.566, 6.367, 10.888], [4.346, 2.609, 13.663], [2.685, 5.279, 11.339], [6.019, 4.172, 6.598], [0.948, 5.666, 8.548], [8.043, 0.56, 12.482], [3.239, 4.818, 12.872], [9.992, 1.498, 7.697], [7.56, 9.869, 11.465], [1.41, 1.772, 5.799], [4.124, 3.331, 9.979], [2.364, 9.515, 6.324], [7.235, 5.285, 6.453], [2.705, 9.041, 11.883], [4.666, 1.851, 9.673], [0.85, 7.832, 9.928], [9.613, 3.109, 11.308], [8.276, 5.747, 11.617], [4.112, 3.984, 8.515], [5.928, 7.349, 8.463], [10.37, 1.303, 6.115], [7.086, 5.92, 10.493], [0.807, 1.22, 10.107], [1.483, 3.366, 7.807], [6.535, 10.398, 9.133], [4.768, 10.129, 11.026], [8.609, 4.199, 11.914], [2.63, 3.907, 10.486], [8.346, 4.826, 5.336], [8.753, 6.123, 16.565], [3.736, 5.23, 21.726], [10.735, -0.021, 21.723], [10.765, 9.332, 17.747], [7.234, 7.757, 21.535], [5.516, 3.858, 19.914], [0.961, 6.939, 17.62], [3.688, 8.001, 19.332], [5.459, 6.705, 19.977], [1.957, 1.38, 19.928], [8.986, 10.269, 13.542], [10.736, 3.756, 23.111], [1.959, 9.165, 19.765], [8.984, 2.462, 23.483], [9.031, 1.344, 19.899], [1.985, 1.093, 22.005], [6.833, 1.229, 13.272], [5.484, 7.715, 23.491], [3.736, 3.755, 23.108], [8.995, 9.156, 19.714], [5.487, 1.092, 22.005], [0.629, 6.667, 14.995], [1.962, 6.58, 19.869], [7.397, 1.162, 18.01], [3.734, 2.504, 21.522], [1.578, 8.187, 16.099], [5.497, 1.364, 19.73], [1.989, 4.902, 23.542], [3.735, -0.023, 21.72], [8.985, 6.348, 22.022], [1.984, 2.462, 23.476], [7.198, 4.213, 18.008], [2.177, 5.248, 18.015], [8.986, 10.159, 23.539], [10.736, 5.232, 21.73], [7.174, 8.082, 19.408], [10.734, 9.012, 23.118], [1.886, 0.104, 18.344], [3.821, 6.547, 17.998], [5.485, 2.461, 23.477], [10.728, 2.508, 21.524], [7.24, 2.695, 19.436], [5.486, 4.901, 23.541], [0.305, 7.896, 19.361], [10.726, 7.759, 21.536], [8.982, 7.716, 23.497], [6.748, 6.79, 17.95], [7.234, 2.505, 21.523], [3.614, 1.145, 17.995], [8.985, 1.095, 22.008], [9.092, 0.038, 18.276], [5.487, 6.344, 22.019], [7.237, 3.754, 23.11], [9.01, 6.624, 19.592], [2.953, 9.088, 17.416], [5.808, 4.832, 13.602], [5.515, 0.408, 17.682], [3.735, 9.01, 23.114], [7.237, 5.23, 21.727], [1.986, 10.158, 23.536], [10.686, 2.798, 19.416], [5.484, 10.157, 23.537], [1.982, 7.716, 23.489], [8.987, 4.903, 23.543], [5.461, 5.245, 18.475], [3.759, 2.653, 19.43], [7.235, 9.01, 23.117], [8.994, 3.846, 19.713], [1.985, 6.345, 22.019], [7.236, -0.023, 21.723], [3.733, 7.755, 21.534], [7.815, 9.071, 17.434], [7.55, 7.519, 16.474], [5.43, 9.157, 19.005], [5.38, 1.19, 14.603], [3.931, 4.021, 17.978], [10.651, 4.127, 14.517], [4.707, 8.568, 14.783], [5.401, 9.941, 15.796], [10.175, 5.222, 15.914], [3.988, 7.82, 11.67], [8.802, 5.193, 18.352], [0.598, 9.433, 14.882], [10.729, 1.367, 17.946], [4.153, 10.353, 13.626], [1.925, 3.82, 19.454], [6.369, 6.529, 13.642], [2.854, 1.31, 11.709], [3.131, 7.718, 14.933], [10.497, 8.327, 12.459], [5.193, 7.8, 12.966], [1.79, 5.204, 14.312], [5.586, 1.948, 16.348]]}, "run_times": ["melt and quench of 2 cells with the learned potential PET-MAD, 64 runs (165 atoms): 4,170 to 7,216 s each on 4 vCPUs (AMD EPYC).", "r²SCAN relaxation, 128 runs (165 atoms): 129 to 1,462 s each on 16 vCPUs (AMD EPYC, Intel Xeon).", "HSE06 single point, 4 runs (165 atoms): 573 to 1,313 s each on 16 vCPUs (AMD EPYC, Intel Xeon)."]}